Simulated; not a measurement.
{"formula": "CeBr3Cl", "space_group": "C2/m", "property": "phonon spectrum", "method": {"name": "harmonic phonons by finite displacements in r²SCAN+rVV10", "program": "Our DFT code for the forces and phonopy 4.13 for the interpolation, with our own scripts for the force constants and sums", "known_error": "In our tests of r²SCAN, 11 of 136 crystals with a measured structure had an imaginary mode, and in 7 crystals whose lowest mode was at 20i to 73i cm⁻¹, VASP's lay within 9 cm⁻¹ of it."}, "notes": ["The LO–TO splitting is from Born charges and ε∞ found by perturbation theory in our DFT code with r²SCAN.", "The optical frequencies at Γ are without the shift of the longitudinal modes.", "The zone's boundary is listed only where a wave doubles the cell.", "A negative frequency is an imaginary one.", "Wavevectors q are in the reciprocal axes of the conventional cell."], "caution": "Some of these results are doubtful; see the notes after them.", "structure": {"cell": {"a": 10.827, "b": 8.85, "c": 6.864, "beta": 97.58}, "sites": [["Ce", "4i", 0.1928, 0, 0.4427], ["Br", "4i", 0.3304, 0, 0.1497], ["Br", "8j", 0.1312, 0.3071, 0.3213], ["Cl", "4i", 0.0569, 0, 0.7448]], "relaxed_in": "r²SCAN+rVV10", "starting_structure": "a calculated one, made by putting other elements into a structure from the Materials Project or the Crystallography Open Database and relaxing it with the learned potential PET-OMat"}, "values": {"has_imaginary_modes": null, "highest_frequency_cm-1": 269, "optical_frequencies_at_gamma_cm-1": [4, 34, 40, 62, 63, 64, 70, 73, 74, 80, 93, 95, 98, 130, 135, 136, 137, 144, 153, 154, 179, 181, 189, 208, 209, 234, 241], "highest_longitudinal_frequency_at_gamma_cm-1": 269, "frequencies_at_zone_boundary_cm-1": {"q = (0, 0, 1/2)": [7, 15, 26, 29, 34, 41, 54, 58, 62, 68, 68, 79, 79, 93, 95, 99, 129, 135, 136, 137, 144, 156, 157, 179, 181, 184, 209, 210, 240, 252], "q = (1, 0, 1/2)": [16, 33, 39, 43, 49, 53, 54, 56, 56, 65, 71, 73, 85, 87, 91, 102, 124, 136, 139, 141, 152, 156, 172, 178, 182, 184, 208, 214, 239, 244], "q = (1, 0, 0)": [19, 24, 34, 36, 47, 49, 53, 59, 62, 67, 68, 75, 85, 90, 93, 102, 124, 136, 140, 141, 154, 155, 173, 177, 185, 186, 210, 211, 235, 246], "q = (1/2, 1/2, 0)": [21, 27, 30, 38, 39, 46, 54, 60, 61, 65, 73, 86, 87, 88, 98, 105, 117, 128, 135, 140, 159, 164, 165, 175, 185, 198, 211, 211, 239, 243], "q = (1/2, 1/2, 1/2)": [28, 30, 38, 39, 41, 46, 55, 58, 59, 68, 71, 82, 86, 88, 98, 105, 118, 127, 135, 139, 159, 164, 166, 172, 179, 192, 211, 213, 243, 244]}, "dispersion_cm-1": {"(ζ, 0, 0)": {"ζ = 0": [0, 0, 0, 4, 34, 40, 62, 63, 64, 70, 74, 74, 80, 93, 95, 97, 130, 136, 137, 141, 144, 155, 163, 179, 181, 205, 209, 211, 241, 256], "ζ = 1/12*": [-2, 2, 7, 8, 34, 40, 62, 63, 64, 69, 74, 75, 80, 93, 95, 98, 130, 137, 137, 141, 144, 155, 164, 179, 181, 205, 209, 211, 241, 256], "ζ = 1/2*": [11, 17, 24, 34, 42, 44, 56, 59, 62, 65, 71, 79, 81, 93, 94, 100, 128, 138, 139, 141, 147, 155, 169, 176, 183, 199, 208, 211, 240, 250], "ζ = 1": [19, 24, 34, 36, 47, 49, 53, 59, 62, 67, 68, 75, 85, 90, 93, 102, 124, 136, 140, 141, 154, 155, 173, 177, 185, 186, 210, 211, 235, 246]}, "(0, ζ, 0)": {"ζ = 0": [0, 0, 0, 4, 34, 40, 62, 63, 64, 70, 73, 75, 80, 93, 97, 103, 135, 135, 136, 137, 153, 155, 179, 181, 189, 200, 208, 209, 234, 241], "ζ = 1/6*": [-7, 8, 15, 25, 32, 43, 60, 60, 64, 68, 73, 77, 82, 90, 98, 110, 125, 127, 142, 145, 153, 153, 176, 179, 192, 200, 209, 209, 234, 241], "ζ = 1/2*": [16, 30, 30, 34, 39, 51, 53, 59, 63, 65, 72, 85, 87, 90, 95, 106, 114, 133, 134, 141, 157, 164, 167, 176, 192, 199, 209, 211, 233, 243], "ζ = 1": [19, 24, 34, 36, 47, 49, 53, 59, 62, 67, 68, 75, 85, 90, 93, 102, 124, 136, 140, 141, 154, 155, 173, 177, 185, 186, 210, 211, 235, 246]}, "(0, 0, ζ)": {"ζ = 0": [0, 0, 0, 4, 34, 40, 62, 63, 64, 70, 73, 74, 80, 93, 95, 97, 130, 135, 136, 137, 144, 154, 155, 179, 181, 189, 208, 209, 241, 251], "ζ = 1/6*": [-8, 6, 14, 16, 36, 38, 59, 62, 64, 69, 73, 75, 80, 93, 95, 98, 130, 135, 136, 137, 144, 155, 155, 179, 181, 188, 208, 209, 240, 251], "ζ = 1/4": [-7, 10, 18, 23, 36, 38, 57, 60, 64, 68, 72, 76, 80, 93, 95, 98, 129, 135, 136, 137, 144, 155, 156, 179, 181, 187, 209, 209, 240, 252], "ζ = 1/2": [7, 15, 26, 29, 34, 41, 54, 58, 62, 68, 68, 79, 79, 93, 95, 99, 129, 135, 136, 137, 144, 156, 157, 179, 181, 184, 209, 210, 240, 252]}}, "density_of_states": {"bin_width_cm-1": 20, "percent_of_modes": [2, 11, 14, 12, 11, 5, 9, 8, 9, 6, 7, 2, 4, 0], "percent_imaginary": "<0.1"}, "mean_frequency_cm-1": null, "zero_point_energy_meV_per_atom": null, "vibrational_entropy_J_per_K_mol_atoms": null, "isochoric_heat_capacity_J_per_K_mol_atoms": null}, "ground_state": {"method": "r²SCAN+rVV10", "program": "our DFT code", "energy_above_hull_meV_per_atom": 39, "magnetic_order": "none"}, "notes_on_the_results": {"notes": ["The force constants are from frozen waves at 6 distinct wavevectors, on a superlattice that is at least 13 Å across. One more wave was calculated, where the interpolation was imaginary. One further wave was calculated apart, and the interpolation doesn't use it.", "It isn't settled whether any mode is imaginary. The lowest calculated mode is 7i cm⁻¹ at q = (0, 0, 1/4). That mode's stiffness is within the calculation's noise of zero. It has 77% of its kinetic energy on Br and 19% on Ce. Br moves furthest.", "The sums over the modes don't count as values, since they need every mode to be real, which is in doubt. With every imaginary mode taken as a real one of the same size, the sums over the zone give a mean frequency of 114 cm⁻¹, a zero-point energy of 21.3 meV per atom, and at 298 K an entropy of 45.5 and a heat capacity of 24.1 J/(K·mol of atoms). The lowest gap in the spectrum runs from 215 to 233 cm⁻¹.", "The dispersion's lines are in the reciprocal axes of the conventional cell, and run from Γ up to the wave that doubles the primitive cell. A point with * is interpolated, which is least sure for the lowest branches, and can make a real mode imaginary. At ζ = 0 the longitudinal modes have their shift for that direction. A mode with * that lies below the lowest calculated one may be the interpolation's own error. Here the interpolation may well make the lowest modes too soft.", "The remaining notes are on the crystal's structure and ground state.", "At its size, the gap in r²SCAN+rVV10 is typically 20 to 40% too narrow, by our tests, and can be under half the real one."]}, "run_times": {"this_property": ["Our DFT code, r²SCAN+rVV10 single point, 2 runs (10 atoms): 27 s (84 k-points) and 39 s (96 k-points) on 4 vCPUs.", "Our DFT code, r²SCAN+rVV10 single point, 103 runs: from 7 s (10 atoms, 96 k-points) to 7.1 min (80 atoms, 25 k-points) on 16 vCPUs, summing to 1.7 h.", "Our DFT code, r²SCAN DFPT permittivity and Born charges with their ground state (10 atoms, 75 k-points, 144-point k-mesh for the field's response in a reduced basis, 600-point k-mesh for the sum of the electric susceptibility): 1.7 min on 16 vCPUs (AMD EPYC).", "phonopy, phonon spectrum and thermal properties from given force constants (10 atoms): 3 s on 4 vCPUs (AMD EPYC).", "phonopy, phonon density of states from given force constants (10 atoms): 2 s on 4 vCPUs (AMD EPYC).", "phonopy, phonon dispersion from given force constants (10 atoms): 2 s on 4 vCPUs (AMD EPYC).", "Together these used 27 vCPU-hours."]}}